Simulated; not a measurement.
{"formula": "Na2IrO3", "space_group": "C2/m", "property": "relaxed structure and ground state", "method": {"name": "vdW-DF3-opt2", "program": "VASP 6.6.1", "in_general": "The crystal is relaxed with density functional theory in VASP, a plane-wave PAW code, using vdW-DF3-opt2, a nonlocal van der Waals functional, with spin. DFT starts from a learned potential's guess (PET-MAD or PET-OMat) where that lies near the starting structure, and from the starting structure too where the guess goes far. A few collinear magnetic orders are tried wherever a moment survives, and the relaxation keeps the starting symmetry unless such an order lowers it. All this is at 0 K, for perfectly ordered crystals, without zero-point energy, spin–orbit coupling or a Hubbard U. VASP gives the energies, forces and stresses, and our own optimiser moves the atoms and the cell, with the stress corrected for the finite cutoff.", "caveats": ["The ground state's runs didn't search the filling of the open d or f shell, so a state of lower energy, perhaps with a gap, may have been missed."]}, "caution": "Some of these results are doubtful; see the notes after them.", "values": {"volume_Å3_per_atom": 11.32, "density_g_per_cm3": 7.0, "formation_energy_eV_per_atom": -1.351, "band_gap_eV": 0.0, "magnetic_order": "ferromagnetic", "net_spin_moment_μB_per_formula_unit": 1.0, "largest_atomic_spin_moment_μB": 0.45}, "structure": {"cell": {"a": 5.484, "b": 9.461, "c": 5.556, "beta": 109.54}, "sites": [["Na", "2a", 0, 0, 0], ["Na", "2d", 0, 0.5, 0.5], ["Na", "4g", 0, 0.3407, 0], ["Ir", "4h", 0, 0.1668, 0.5], ["O", "4i", 0.2053, 0, 0.7088], ["O", "8j", 0.2463, 0.184, 0.294]], "relaxed_in": "vdW-DF3-opt2", "starting_structure": "a calculated one from the Materials Project", "before_relaxation": {"space_group": "C2/m", "cell": {"a": 5.477, "b": 9.47, "c": 5.533, "beta": 109.67}, "sites": [["Na", "2a", 0, 0, 0], ["Na", "2d", 0, 0.5, 0.5], ["Na", "4g", 0, 0.3405, 0], ["Ir", "4h", 0, 0.1669, 0.5], ["O", "4i", 0.204, 0, 0.709], ["O", "8j", 0.2453, 0.1843, 0.2928]]}}, "notes_on_the_results": {"notes": ["Relaxed Na₂IrO₃: space group C2/m, 12 atoms in the primitive cell, 11.32 Å³ per atom, 7.00 g/cm³", "Neighbours: Na1 has 6 O (2 at 2.26 and 4 at 2.46 Å) [NaO₆ octahedron, angles 80 to 100°]. Na2 has 6 O at 2.28 Å [NaO₆ octahedron, angles 81 to 99°]. Na3 has 6 O (2 at 2.28, 2 at 2.40 and 2 at 2.49 Å) [NaO₆ octahedron, angles 78 to 102°]. Ir has 6 O (2 at 2.04, 2 at 2.05 and 2 at 2.06 Å) [IrO₆ octahedron, angles 79 to 95°]. O1 has 2 Ir at 2.06 Å and 4 Na (1 at 2.26, 1 at 2.28 and 2 at 2.40 Å). O2 has 2 Ir at 2.04 and 2.05 Å (101° apart) and 4 Na (2 at 2.28, 1 at 2.46 and 1 at 2.49 Å). The shortest Na–Na distance is 3.02 Å, Na–Ir 3.15 Å and Ir–Ir 3.16 Å.", "Formation energy: −1.351 eV per atom, from bcc Na (space group Im-3m), fcc Ir (space group Fm-3m) and O₂ molecules.", "Magnetism: undecided, since the lowest states are too close to rank with confidence. One has opposed spins and no net moment, and the results here are for another, which is ferromagnetic, with a net moment of 1.00 μB per formula unit (μ₀M = 0.172 T). The moments within atomic spheres, whose radii are about 0.4 of each atom's shortest bond and so grow with it, are Ir 0.45, O1 0.10, O2 0.12 μB.", "This is the lowest state found from 14 collinear starts. On the structure relaxed from parallel spins, rougher runs with fewer k-points give the states these energies in meV per Ir, by the share of Ir–Ir pairs that are opposed: parallel, 0; none at 3.16 Å and all at 5.54 Å, +2.9; 1/3 at 3.16 Å and all at 5.54 Å, +25; 1/3 at 3.16 Å and 1/4 at 5.54 Å, +25. With the full k-points, and relaxed only where that promised a gain, the best other state lies 1.4 meV per Ir higher. The list leaves out further states, from +25 up.", "Band gap (vdW-DF3-opt2): none, so it is a metal. The density of states at the Fermi level, averaged over about 0.1 eV, is 0.64 per eV per atom. Its spin polarisation is 97%, in favour of the minority spin. It is a half-metal: the majority spin has a gap of 1.82 eV, with the Fermi level 0.07 eV above the gap's lower edge."]}, "run_times": {"this_calculation": ["VASP, vdW-DF3-opt2 single point, 10 runs (12 atoms): from 48 s (32 k-points, spin-polarised, light settings) to 6.2 min (8×8×8 k-mesh, spin-polarised) on 16 vCPUs, summing to 23 min.", "VASP, vdW-DF3-opt2 single point, 13 runs (spin-polarised): from 79 s (24 atoms, 54 k-points, light settings) to 73 min (48 atoms, 128 k-points) on 32 vCPUs, summing to 2.0 h.", "The learned potential PET-OMat, finite-difference Hessian to precondition DFT's relaxation, 2 runs: 11 s (12 atoms) and 19 s (48 atoms) on 4 vCPUs (AMD EPYC).", "VASP, vdW-DF3-opt2 relaxation (12 atoms, 160 k-points, spin-polarised, 4 steps): 9.4 min on 16 vCPUs (AMD EPYC).", "VASP, vdW-DF3-opt2 relaxation (48 atoms, 48 k-points, spin-polarised, 5 steps): 83 min on 32 vCPUs (AMD EPYC).", "VASP, vdW-DF3-opt2 single point with band energies (12 atoms, 8×8×8 k-mesh, bands at 248 k-points, spin-polarised): 6.7 min on 16 vCPUs (AMD EPYC).", "Together these used 120 vCPU-hours."]}}